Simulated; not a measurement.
{"formula": "Ca2CrRuO6", "space_group": "P2_1/c", "property": "Mössbauer parameters", "of": {"nucleus": "99Ru"}, "method": {"name": "r²SCAN", "program": "dft", "known_error": "In our tests its isomer shifts missed 11 measured ones by 0.06 mm/s on average, of a range of 1.9."}, "notes": ["The parameters are for atoms at rest. Velocities are for the γ ray of 89.4 keV. They are calculated without the U, on the structure and in the magnetic order that r²SCAN+U gave. The coupling is eQVzz, for the excited level's tabulated quadrupole moment Q of +231 mb (Stone, IAEA, INDC(NDS)-0833, 2021).", "The hyperfine field rests on the calculated magnetic order, leaves out its orbital and dipolar parts, which can be as large, and isn't given as a value. In our tests on two oxides, with parallel spins, it was 0.9 and 2.9 times the measured one.", "The isomer shift is against Ru metal, from the density at the nucleus by a straight line that is fitted to the measured shifts of 11 sites. Four of those are complex ions, which we calculated in salts of our own choice. We haven't compared this nucleus's calculated couplings with measured ones.", "The gradients are those of the magnetic state, whose order, uneven filling of the orbitals or slight distortion can give a site a gradient or an asymmetry that the structure's symmetry forbids.", "The gradient at Ru depends on how its open d shell is filled, which spin–orbit coupling, left out here, can change. In our tests on four salts of Fe with nearly degenerate d orbitals, the splittings were mostly 1.6 to 3 times too large.", "The remaining notes are on the crystal's structure and ground state.", "r²SCAN+U can choose the wrong magnetic order, or give one to a crystal that really has none."], "caution": "The crystal's structure or ground state is in some doubt; see the notes after the results.", "structure": {"cell": {"a": 5.335, "b": 5.446, "c": 9.281, "beta": 125.05}, "sites": [["Ca", "4e", 0.2384, 0.0493, 0.7493], ["Cr", "2a", 0, 0, 0], ["Ru", "2d", 0.5, 0, 0.5], ["O", "4e", 0.1632, 0.2055, 0.4578], ["O", "4e", 0.2534, 0.7079, 0.4567], ["O", "4e", 0.3333, 0.0201, 0.2508]], "relaxed_in": "r²SCAN+U (U = 1 eV on Cr)", "starting_structure": "a calculated one from the Alexandria database"}, "values": {"sites": {"Ru": {"isomer_shift_mm_per_s": 0.0, "quadrupole_coupling_mm_per_s": -0.08, "Vzz_1e21_V_per_m2": -1.04, "asymmetry": 0.33, "Vzz_axis": "at 29° to its shortest bond (to O)", "contact_hyperfine_field_T": null}}}, "ground_state": {"method": "r²SCAN+U", "program": "dft", "energy_above_hull_meV_per_atom": 0, "magnetic_order": "ferrimagnetic"}, "notes_on_the_results": {"notes": ["At Ru the calculation gives a contact hyperfine field of size 44.2 T.", "By Löwdin's projections, Ru's d orbitals hold 6.03 electrons, and dxy + dx²−y² − (dxz + dyz)/2 − dz² is −0.02, with z along the axis of Vzz. These counts move charge from anions to cations, so they compare only between sites with like neighbours, and to about 0.03 electron. A positive imbalance makes Vzz more positive, but uneven p orbitals, which aren't counted, often outweigh it.", "The remaining notes are on the crystal's structure and ground state.", "The crystal has moments on Ru, which has no U, and in our tests on such compounds the gap in r²SCAN+U was typically a third of HSE06's.", "The ground state leaves out spin–orbit coupling, which is strong on Ru, and can change or remove the moments, and with them the order and any gap."]}, "run_times": {"this_property": ["r²SCAN single point (20 atoms, 36 k-points, spin-polarised): 17 s on 4 vCPUs (AMD EPYC).", "r²SCAN single point (20 atoms, 200 k-points, spin-polarised): 17 s on 16 vCPUs (AMD EPYC).", "r²SCAN single point with electric field gradients (20 atoms, 200 k-points, spin-polarised): 24 s on 16 vCPUs (AMD EPYC).", "r²SCAN single point (20 atoms, 200 k-points, spin-polarised): 35 s on 16 vCPUs (AMD EPYC).", "Together these used 21 vCPU-minutes."]}}